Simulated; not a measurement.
{"material": "amorphous La₅₄Al₂₃Sr₁₆Si₇ oxide", "family": "amorphous high-κ oxides", "design": {"base": "La", "second": "Sr", "second_percent": 16, "third": "Al", "third_percent": 23, "fourth": "Si", "fourth_percent": 7, "nitrogen": 0}, "nominal_atomic_percent": {"Al": 9.37, "La": 22.0, "O": 59.27, "Si": 2.85, "Sr": 6.52}, "method": "One cell of this glass, which learned potentials quenched from the melt and DFT then relaxed. One cell's values scatter about the glass's. Springs kept the hot anions from pairing. So fast a quench leaves more disorder than a real glass has, and the composition may really crystallise or unmix. VASP then calculated the cells in r²SCAN+rVV10 at one k-point, without spin. A cell counts as relaxed if no force is over 0.15 eV/Å. A learned potential proposes how the ions follow a strain or a field, and directions in which it slides are pinned. That can leave one cell's modulus a fifth too high. The moduli are Voigt's averages, an upper bound. Neighbours are counted within 1.32 times the cation's usual distance to its three nearest anions, and their means are over the cations. The mean bond length averages each kind of bond's median. The formation energy is from the elements' crystals and molecules, whose runs had their own cutoff and k-meshes, with no correction. The electrons' responses are plain r²SCAN's. The spectrum is of independent electrons on a finer mesh, with the empty bands raised by HSE06's shift. Tauc's line is fitted where α is 30,000 to 200,000 per cm, and no gap is given where it ends well below the cells' lowest transitions. The index is at 633 nm, from ε∞ in a finite field, with that spectrum's dispersion.", "check_against_measurements": {"summary": "Against measurements on dense films and bulk glasses of oxides and oxynitrides, this method's mean error, and its root-mean-square error in a change, were: density 1% low and 5% (45 cases); Young's modulus 18% low and 21% (29 cases); index 1% high and 3% (34 cases); dielectric constant κ 3% low and 37% (76 cases); Tauc gap 13% low and 23% (31 cases, and 1 with no value). Over amorphous materials of all sorts, they were 1% high and 2% for 50 bond lengths, and 1% high and 13% for 53 coordination numbers. No formation energy or thermal conductivity was compared.", "properties": {"density": {"bar": "met", "least_change_taken_as_resolved": "12%"}, "Young's modulus": {"bar": "missed, with an error in a change of 21% (23% among films), against a bar of 11% and 64% for predicting no change", "least_change_taken_as_resolved": "26%"}, "refractive index": {"bar": "missed, with an error in a change of 4.1% among films, against a bar of 3.5% and 19% for predicting no change", "least_change_taken_as_resolved": "7%"}, "dielectric constant κ": {"bar": "missed, with an error in a change of 37% (45% among films), against a bar of 15% and 90% for predicting no change", "least_change_taken_as_resolved": "57%"}, "Tauc gap": {"bar": "missed, with an error in a change of 23%, against a bar of 9% and 39% for predicting no change", "least_change_taken_as_resolved": "26%"}, "mean bond length": {"bar": "missed, with an error in a change of 2.7% among films, against a bar of 2% and 22% for predicting no change", "least_change_taken_as_resolved": "4%"}, "mean coordination number": {"bar": "missed, with an error in a change of 13% (15% among films), against a bar of 10% and 69% for predicting no change", "least_change_taken_as_resolved": "17%"}}}, "known_limit": "In the comparison with measurements, five of nine films with much La or Zr had a calculated κ of 1.6 to 1.8 times the measured one, though two of LaLuO₃ had a third too little. So a rise in κ that comes from adding either may not be real.", "atoms_in_the_cell": {"Al": 10, "La": 22, "O": 60, "Si": 3, "Sr": 6}, "density_g_per_cm3": 5.321, "youngs_modulus_gpa": 77.789, "mean_coordination": 6.098, "mean_bond_length_angstrom": 2.36, "formation_energy_ev_per_atom": -3.49, "bulk_modulus_gpa": 79.234, "shear_modulus_gpa": 29.104, "failures": [], "structure_from_the_learned_potential": {"cubic_cell_side_angstrom": 11.55, "positions_angstrom": {"Al": [[6.471, 0.017, 8.847], [3.583, 11.073, 1.523], [2.875, 6.521, 9.606], [5.829, 3.49, 3.661], [5.3, 10.227, 6.782], [9.823, 7.141, 11.199], [10.445, 3.857, 5.934], [6.646, 4.496, 1.009], [1.921, 3.938, 10.711], [4.082, 4.037, 6.147]], "La": [[2.869, 1.083, 8.703], [4.069, 2.45, 0.986], [3.199, 1.077, 5.122], [2.719, 4.968, 3.251], [9.615, 10.318, 10.071], [10.32, 10.609, 3.033], [8.824, 9.696, 6.212], [4.206, 7.228, 6.745], [1.044, 8.531, 0.715], [5.381, 3.858, 9.059], [8.636, 2.209, 3.287], [7.586, 1.519, 11.464], [6.234, 11.24, 3.56], [0.299, 1.031, 0.065], [1.207, 9.646, 7.192], [11.332, 7.16, 3.911], [10.905, 0.996, 6.656], [9.653, 3.862, 9.168], [6.779, 7.179, 9.79], [7.778, 5.373, 6.323], [0.909, 5.831, 7.175], [2.741, 8.989, 3.876]], "O": [[3.503, 9.749, 6.251], [2.749, 5.121, 5.849], [5.328, 4.498, 2.293], [5.48, 8.452, 10.993], [1.823, 2.465, 3.627], [4.548, 6.104, 9.253], [0.05, 3.58, 7.214], [6.671, 6.139, 0.532], [9.467, 5.501, 10.765], [10.646, 6.99, 1.224], [7.362, 10.997, 10.236], [10.151, 5.882, 8.117], [0.588, 9.234, 2.938], [7.159, 6.879, 4.54], [8.354, 0.361, 4.784], [8.557, 8.073, 8.21], [6.697, 1.766, 8.979], [9.443, 8.69, 3.831], [4.554, 7.368, 4.222], [5.273, 0.235, 5.619], [3.168, 9.402, 1.381], [5.145, 0.123, 0.927], [3.734, 11.238, 3.297], [6.298, 8.667, 2.732], [5.974, 3.337, 11.398], [1.611, 0.599, 6.773], [1.661, 10.776, 9.334], [2.43, 4.248, 0.854], [2.379, 7.58, 8.239], [10.129, 10.816, 7.904], [0.322, 4.528, 3.16], [5.441, 8.671, 7.889], [8.54, 8.319, 11.4], [2.456, 0.688, 0.848], [6.177, 9.258, 5.277], [1.847, 5.138, 9.43], [10.924, 8.107, 7.127], [9.671, 1.317, 10.518], [2.056, 6.968, 2.592], [10.71, 7.906, 9.813], [11.037, 10.76, 5.301], [10.238, 5.47, 5.346], [8.27, 0.232, 1.85], [3.983, 2.665, 7.221], [2.65, 7.427, 11.035], [7.455, 4.839, 8.673], [11.059, 2.146, 2.176], [6.177, 1.946, 2.915], [11.031, 10.455, 0.473], [5.432, 5.004, 6.694], [9.024, 3.202, 6.745], [4.76, 11.258, 8.48], [7.072, 10.894, 7.34], [1.449, 7.692, 5.423], [7.249, 3.717, 4.638], [8.195, 3.763, 1.506], [3.244, 2.798, 10.289], [4.35, 3.31, 4.566], [10.83, 2.634, 4.666], [0.3, 3.241, 10.721]], "Si": [[6.058, 8.01, 4.216], [0.31, 2.911, 3.392], [10.057, 7.479, 8.336]], "Sr": [[4.439, 7.171, 1.137], [10.725, 4.478, 0.977], [3.779, 9.381, 9.75], [8.206, 7.101, 2.247], [6.787, 9.839, 0.661], [7.0, 1.748, 6.458]]}}, "structure_relaxed_by_dft": {"cubic_cell_side_angstrom": 11.517, "positions_angstrom": {"Al": [[6.439, 0.011, 8.839], [3.611, 11.044, 1.519], [2.842, 6.525, 9.598], [5.83, 3.514, 3.665], [5.261, 10.222, 6.767], [9.785, 7.095, 11.095], [10.456, 3.806, 5.914], [6.645, 4.509, 1.012], [1.948, 3.933, 10.705], [4.095, 4.062, 6.135]], "La": [[2.844, 1.129, 8.66], [4.072, 2.449, 1.046], [3.195, 1.085, 5.12], [2.717, 4.984, 3.263], [9.594, 10.29, 10.046], [10.309, 10.633, 3.015], [8.752, 9.627, 6.131], [4.143, 7.247, 6.72], [1.019, 8.499, 0.776], [5.368, 3.843, 9.057], [8.641, 2.244, 3.292], [7.562, 1.502, 11.45], [6.242, 11.231, 3.54], [0.392, 0.95, 11.443], [1.111, 9.602, 7.116], [11.293, 7.198, 4.005], [10.809, 0.964, 6.659], [9.627, 3.76, 9.161], [6.713, 7.178, 9.729], [7.799, 5.37, 6.344], [0.913, 5.756, 7.202], [2.782, 8.989, 3.86]], "O": [[3.455, 9.779, 6.225], [2.728, 5.111, 5.853], [5.334, 4.529, 2.301], [5.419, 8.47, 10.945], [1.884, 2.436, 3.568], [4.514, 6.092, 9.279], [0.094, 3.523, 7.202], [6.662, 6.149, 0.512], [9.461, 5.44, 10.709], [10.608, 6.992, 1.162], [7.342, 10.953, 10.218], [10.112, 5.777, 8.038], [0.623, 9.263, 2.983], [7.19, 6.901, 4.578], [8.368, 0.36, 4.791], [8.423, 7.855, 7.973], [6.67, 1.76, 8.98], [9.408, 8.697, 3.795], [4.548, 7.314, 4.217], [5.268, 0.252, 5.606], [3.191, 9.378, 1.369], [5.173, 0.128, 0.931], [3.752, 11.224, 3.287], [6.284, 8.634, 2.729], [5.977, 3.331, 11.39], [1.564, 0.591, 6.752], [1.496, 10.965, 9.507], [2.481, 4.284, 0.861], [2.327, 7.592, 8.251], [10.115, 10.668, 7.88], [0.348, 4.492, 3.152], [5.365, 8.673, 7.881], [8.499, 8.278, 11.274], [2.486, 0.701, 0.877], [6.124, 9.248, 5.266], [1.839, 5.123, 9.416], [10.823, 8.002, 6.959], [9.635, 1.352, 10.417], [2.015, 6.98, 2.606], [10.591, 7.865, 9.653], [11.022, 10.665, 5.322], [10.227, 5.408, 5.304], [8.237, 0.238, 1.875], [4.009, 2.68, 7.202], [2.596, 7.427, 11.023], [7.431, 4.792, 8.652], [11.054, 2.096, 2.153], [6.156, 1.973, 2.897], [10.957, 10.415, 0.514], [5.415, 5.064, 6.687], [9.049, 3.115, 6.727], [4.719, 11.242, 8.47], [7.036, 10.853, 7.331], [1.511, 7.718, 5.453], [7.253, 3.71, 4.647], [8.197, 3.796, 1.536], [3.254, 2.785, 10.281], [4.344, 3.333, 4.557], [10.857, 2.577, 4.653], [0.343, 3.207, 10.701]], "Si": [[6.048, 7.982, 4.216], [0.352, 2.864, 3.357], [9.962, 7.379, 8.188]], "Sr": [[4.418, 7.131, 1.107], [10.729, 4.452, 0.971], [3.686, 9.406, 9.776], [8.219, 7.068, 2.239], [6.782, 9.78, 0.663], [6.965, 1.757, 6.46]]}}, "run_times": ["melt and quench on the learned potential PET-MAD-S 1.6 (with VASP's single points, to correct its pressure), 6 runs (96 to 103 atoms): 5,562 to 8,272 s each on 4 vCPUs (AMD EPYC).", "r²SCAN+rVV10 relaxation in VASP, 6 runs (96 to 103 atoms): 718 to 3,343 s each on 16 vCPUs (AMD EPYC, Intel Xeon).", "r²SCAN response to a field in VASP, 4 runs (96 to 103 atoms): 2,023 to 6,559 s each on 16 vCPUs (AMD EPYC, Intel Xeon).", "r²SCAN+rVV10 force constants in VASP, 4 runs (96 to 103 atoms): 941 to 3,540 s each on 16 vCPUs (AMD EPYC).", "r²SCAN+rVV10 elastic constants in VASP, with no result: 3,012 s on 16 vCPUs (AMD EPYC).", "HSE06 levels in VASP, 4 runs (96 to 103 atoms): 239 to 525 s each on 16 vCPUs (AMD EPYC, Intel Xeon).", "r²SCAN optical spectrum in VASP, 4 runs (96 to 103 atoms): 645 to 1,967 s each on 16 vCPUs (AMD EPYC, Intel Xeon).", "r²SCAN+rVV10 elastic constants in VASP, 5 runs (100 to 103 atoms): 1,073 to 3,542 s each on 16 vCPUs (AMD EPYC, Intel Xeon)."]}